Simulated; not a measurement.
{"property": "adsorption energy", "adsorbate": "Pt(MeCp)Me3", "adsorbate_name": "trimethyl(methylcyclopentadienyl)platinum", "adsorbate_formula": "C9H16Pt", "surface": "bare wurtzite ZnO(10-10)", "series": ["Adsorption of Pt(MeCp)Me3 on the bare nonpolar faces of hexagonal semiconductors, changing the compound", "Adsorption of Pt(MeCp)Me3 on bare oxides, changing the oxide", "Adsorption of Pt(MeCp)Me3 on wurtzite ZnO(10-10), changing how the surface is ended"], "definition": "The energy of the slab with one adsorbate, less those of the relaxed clean slab and the free adsorbate, so that a negative one means binding. It has no zero-point, thermal or spin–orbit term.", "method": "Plane-wave PAW DFT, with a dipole correction and Gaussian smearing of 0.01 eV, extrapolated to none. r²SCAN+rVV10 relaxed the slabs at a cutoff of 570 eV with the Γ point. rev-vdW-DF2, RPBE-D3, HSE06-D3 and ωB97M-V are self-consistent single points on those structures, at 510 eV (570 for ωB97M-V). D3 is the dftd3 library's, with zero damping for RPBE and Becke–Johnson damping for HSE06. The free adsorbate is in a box, at Γ, relaxed from a conformer that the learned potential OrbMol chose. The DFT code's cutoffs are the middle of a smooth edge, and its single points have its search for lower electronic states. The slab's runs have no spin, and that with the adsorbate was tested for a magnetic state.", "slab": "The slab was cut from the bulk crystal, with 4 bilayers, of which the lowest 2 are held. Its back is bare and relaxed. Its cell has 64 Zn and 64 O, and one adsorbate on one side, which is 0.75 per nm².", "search": "The learned potential PET-MAD with D3 and another learned potential proposed poses from 240 starts and 48 further moves. DFT took a few steps in 14 trials, and went on to relax 3. The search was for the whole molecule, and didn't look for its reactions, whose products may lie much lower. A further search with PET-MAD, from 80 more starts, let the molecule's ligands slip on its metal, and DFT's trials include its best whole poses. Starts were put in contact, so a barrier may lie between the gas and a structure here.", "known_errors": "Against 25 measured energies of small molecules on bare MgO, TiO₂ and ZnO, r²SCAN+rVV10 passed our check. It missed them by 0.12 eV on average (20% of their mean), always binding too strongly, and changes between like cases by 0.08 eV (23%). The other methods' errors in the energies were 9% in rev-vdW-DF2, 17% in RPBE-D3, 24% in HSE06-D3 and 19% in ωB97M-V. None of those adsorbates had Pt, so this case counts as unchecked. In 76 adsorptions of molecules on silicon and, less often, its oxide and nitride, mostly weak ones, the mean differences from our values corrected to CCSD(T) were 8% (0.05 eV) for r²SCAN+rVV10, 10% for rev-vdW-DF2, 12% for ωB97M-V, 15% for RPBE-D3 and 17% for HSE06-D3. In 70 random cases, two searches that were at least as thorough as this one differed by over 0.05 eV in five (by up to 1.2 eV, or about 50%), and in a sixth only one of them found a minimum with the molecule whole. So a lower structure is missed in a few per cent or more. In 25 cases, 1.3 to 2 times the area moved the energy by 0.02 eV on average (1%), and 0.19 at most. In 27 cases on nine crystalline faces, a slab half as thick again moved it by 0.01 eV on average (1%) and 0.08 at most, but on rutile TiO₂(110) the thickness moved it by up to 0.3 eV (12%).", "notes": ["A ligand has slipped or loosened, so that 5 of the molecule's 8 Pt–C bonds are still near a normal length."], "doubts": ["Some of these results are doubtful; see the notes after them."], "adsorption_energy_eV": {"r²SCAN+rVV10": -1.47, "rev-vdW-DF2": -1.04, "RPBE-D3": -1.8, "HSE06-D3": -1.41, "ωB97M-V": -1.26}, "agreement": "The 5 functionals agree on the sign. They span 0.76 eV, or 52% of r²SCAN+rVV10's value.", "in_r²SCAN+rVV10": {"geometry": {"about": "A bond here is a distance within 0.4 Å of the sum of two covalent radii, or 0.3 Å with H.", "binding": "1 of its C is bonded to 1 Zn of the surface; its Pt is bonded to 1 O of the surface. Within the adsorbate 3 Pt–C bonds opened.", "bonds_to_the_surface": {"adsorbate C (which had bonds to 2 C, 1 H and 1 Pt) to surface Zn (which had bonds to 3 O)": {"ang": [2.14], "bond_index_ICOBI": [0.18]}, "adsorbate Pt (which had bonds to 8 C) to surface O (which had bonds to 3 Zn)": {"ang": [2.29], "bond_index_ICOBI": [0.22]}}, "height_of_its_lowest_C_over_the_outermost_O_ang": 1.94, "its_most_changed_bonds_free_and_adsorbed_ang": {"Pt–C": [[2.327, 3.665], [2.349, 3.264], [2.325, 3.216], [2.332, 2.4]], "C–C": [[1.413, 1.397], [1.421, 1.409], [1.434, 1.446], [1.428, 1.422]], "C–H": [[1.079, 1.092], [1.09, 1.1], [1.089, 1.098], [1.089, 1.096]]}, "largest_move_in_the_slab_but_for_H_ang": {"Zn": 0.44}, "shortest_distance_to_its_periodic_images_ang": 3.62}, "parts_of_the_energy_eV": {"straining_the_slab": 0.44, "straining_the_adsorbate": 1.75, "between_its_periodic_images_without_the_slab": -0.04, "joining_the_two_in_those_shapes": -3.62}, "rVV10's_term_within_the_whole_eV": -0.75, "bader_charges_e": {"net_on_the_adsorbate's_atoms": 0.07, "at_its_closest_bonds_before_and_after": {"adsorbate C (which had bonds to 2 C, 1 H and 1 Pt)": [-0.12, -0.24], "surface Zn (which had bonds to 3 O)": [1.25, 1.23], "adsorbate Pt (which had bonds to 8 C)": [0.55, 0.65], "surface O (which had bonds to 3 Zn)": [-1.24, -1.23]}}, "dipole_of_the_free_adsorbate_debye": 1.8, "shift_of_the_vacuum_level_on_adsorption_eV": -0.56, "other_relaxed_structures": [{"binding": "2 of its C are each bonded to 1 Zn of the surface; its Pt is bonded to 1 O of the surface. Within the adsorbate 4 Pt–C bonds opened.", "closest_bonds": ["adsorbate C (which had bonds to 2 C, 1 H and 1 Pt) to surface Zn (which had bonds to 3 O), 2.30 Å", "adsorbate Pt (which had bonds to 8 C) to surface O (which had bonds to 3 Zn), 2.36 Å"], "energy_from_the_same_zero_eV": -1.45}, {"binding": "Its C is near enough to the surface's Zn for a long or partial bond.", "closest_bonds": ["adsorbate C (which had bonds to 3 H and 1 Pt) to surface Zn (which had bonds to 3 O), 2.56 Å"], "energy_from_the_same_zero_eV": -1.25}], "structure": {"about": "In Å, from the slab's nearest atom, with z along the outward normal.", "cell_ang": [[12.903, 0.0, 0.0], [0.0, 10.392, 0.0], [0.0, 0.0, 30.0]], "adsorbate": ["Pt -0.13 5.96 2.50", "C 0.11 2.33 2.03", "C 1.23 3.00 2.60", "C 2.67 2.66 2.37", "C 0.76 3.97 3.50", "C -0.68 3.87 3.54", "C -1.06 2.88 2.63", "H 0.15 1.38 1.49", "H 3.13 2.27 3.28", "H 3.25 3.55 2.10", "H 2.79 1.86 1.62", "H 1.39 4.45 4.23", "H -1.33 4.31 4.28", "H -2.08 2.55 2.44", "C 1.40 7.28 2.24", "H 1.88 7.42 3.21", "H 1.09 8.27 1.88", "H 2.09 6.78 1.55", "C -0.26 6.65 4.41", "H 0.45 6.13 5.06", "H -1.27 6.47 4.79", "H -0.07 7.72 4.45", "C -1.48 7.44 2.09", "H -1.97 7.73 3.01", "H -1.06 8.37 1.67", "H -2.21 6.98 1.41"], "nearest_atoms_of_the_slab": ["O 0.00 0.00 0.00", "Zn 0.00 3.34 0.15", "Zn -0.01 8.58 -0.33", "O -0.02 5.29 0.31", "Zn 3.20 3.41 -0.23", "O 3.19 5.25 0.08", "O -3.22 5.25 0.08", "O 3.19 0.06 0.06", "Zn -1.59 5.81 -0.76", "Zn 1.56 5.81 -0.74", "Zn -3.19 8.63 -0.27", "O -1.62 7.77 -0.98", "O 1.61 7.78 -0.94", "Zn 1.59 0.70 -0.80", "Zn 3.18 8.64 -0.28", "O 1.56 2.67 -0.88", "Zn -1.61 0.69 -0.77", "Zn -3.21 3.43 -0.26", "O -1.57 2.66 -0.86", "O 4.83 2.62 -0.88", "Zn 4.83 0.66 -0.74", "O -3.21 10.44 0.06", "Zn -4.83 5.86 -0.74", "O -4.83 7.83 -0.88", "Zn 4.81 5.86 -0.74", "O 4.81 7.83 -0.88"]}}, "orbital_levels_from_the_vacuum_eV": {"about": "A thin slab's edges differ from a thick crystal's, and may be those of either face. An empty level within 1.2 eV of the vacuum is left out.", "r²SCAN+rVV10": {"clean_slab_over_the_whole_zone": {"highest_filled": -5.9, "lowest_empty": -4.64}, "free_adsorbate": {"highest_filled": -5.28}, "with_the_adsorbate_on_the_mesh": {"highest_filled": -5.35, "lowest_empty": -4.05, "shares_of_those_on_the_adsorbate": [0.0, 0.02]}}, "HSE06": {"clean_slab_over_the_whole_zone": {"highest_filled": -6.7, "lowest_empty": -4.16}, "free_adsorbate": {"highest_filled": -5.83}, "with_the_adsorbate_on_the_mesh": {"highest_filled": -5.84, "lowest_empty": -3.64, "shares_of_those_on_the_adsorbate": [0.94, 0.02]}}}, "notes_on_the_results": {"doubts": ["It counts as whole, but has 3 Pt–C bonds stretched by over 18%, and so has gone part of the way to a reaction."]}, "runs_below": "They are those on the slab with its adsorbate, and any that ran out of memory. The references' had like inputs, and are left out with their warnings. The first steps were stopped after six on purpose, which the DFT code can call a failure.", "run_times": ["relaxations with a learned potential, and not DFT (154 atoms): 35 s on one shared H100.", "search for poses with the learned potential PET-MAD-S 1.6.0 and D3, 2 runs (154 atoms): 1,664 to 1,790 s each on 16 vCPUs (AMD EPYC).", "r²SCAN+rVV10 first steps from several poses in the DFT code, 4 runs (154 atoms): 539 to 1,086 s each on 8 vCPUs (Intel Xeon).", "r²SCAN+rVV10 relaxation, 5 runs (154 atoms): 49 to 1,013 s each on 8 vCPUs (AMD EPYC, Intel Xeon).", "r²SCAN+rVV10 single point, 3 runs (154 atoms): 219 to 556 s each on 8 vCPUs (AMD EPYC).", "rev-vdW-DF2 and RPBE single points (154 atoms): 67 s on 8 vCPUs (AMD EPYC).", "HSE06 single point (154 atoms): 438 s on 8 vCPUs (AMD EPYC).", "run in the DFT code that needed more memory: 935 s on 8 vCPUs (Intel Xeon).", "ωB97M-V single point (154 atoms): 2,742 s on 16 vCPUs (Intel Xeon)."]}